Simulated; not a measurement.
{"formula": "Y(BH4)3", "space_group": "Fm-3c", "property": "point defect", "of": {"defect": "Si on B's site"}, "method": {"name": "DD-RSH-CAM supercell at one k-point, with the atoms held where r²SCAN left them after a search in PBEsol, and corrected for its size", "program": "VASP 6.6.1, with our DFT code for the band gap and the permittivities, and pydefect 0.10.1 for the correction", "known_error": "Seventeen donors' levels were 0.19 eV from measured ones on average, but the six deeper than 0.1 eV were 0.4 off and the worst 1.7."}, "notes": ["Charges from +1 to −1 were calculated, in a supercell of 128 atoms whose images lie 11.0 Å apart. There, at one mean-value k-point, away from Γ, VASP relaxed eleven defect structures with PBEsol, and then, with r²SCAN, the best at each charge that the defect held. A relaxation stops, often at its first step in the second functional, once it is predicted to gain under 4 meV more in the first or 8 meV in the second, and that gain is counted. One that runs out of steps may have up to 50 meV left. The size correction (after Kumagai and Oba) uses a static permittivity of 5.0.", "Only the nearest neighbours are listed, so longer bonds may be left out.", "The remaining notes are on the crystal's structure and ground state.", "The gap in r²SCAN is typically 20 to 30% too narrow, by our tests."], "caution": "Some of these results are doubtful; see the notes after them.", "values": {"host_band_gap_eV": 8.17, "stable_charges": [1, 0, -1], "transition_levels": [{"charges": "+1/0", "above_valence_band_eV": 6.31, "below_conduction_band_eV": 1.86}, {"charges": "0/-1", "above_valence_band_eV": 6.53, "below_conduction_band_eV": 1.63}]}, "structure": {"cell": {"a": 10.993}, "sites": [["Y", "8b", 0, 0, 0], ["B", "24c", 0.25, 0, 0], ["H", "96i", 0, 0.0927, 0.1886]], "relaxed_in": "r²SCAN", "starting_structure": "a calculated one from the Open Quantum Materials Database"}, "ground_state": {"method": "r²SCAN", "program": "our DFT code", "energy_above_hull_meV_per_atom": 0, "magnetic_order": "none"}, "notes_on_the_results": {"notes": ["VASP then ran DD-RSH-CAM on three of the defect's structures and on the perfect cell, with the atoms held. Those are the states that were stable in r²SCAN or might become so, and the hybrid hasn't tested any other charge. The valence-band top is the perfect cell's highest level, moved by r²SCAN's step from its k-point to the true top, and the gap of 8.2 eV is DD-RSH-CAM's by our DFT code. DD-RSH-CAM's share of exact exchange falls from 100% at short range to 37% at long range, which is the inverse of the crystal's electronic permittivity, and is half way between at 0.4 Å.", "As the Fermi level rises through the gap, the defect's charge goes from +1 to 0, then −1. (+1/0) lies 6.31 eV above the valence-band top and 1.86 eV below the conduction-band bottom. (0/−1) lies 6.53 eV above the valence-band top and 1.63 eV below the conduction-band bottom.", "Counting from the valence-band top, the study from r²SCAN's energies, in HSE06's gap of 5.9 eV, has (+1/0) at 4.71 eV; (0/−1) at 5.08 eV. That puts (+1/0) 1.18 eV and (0/−1) 0.81 eV below HSE06's conduction-band bottom.", "At a charge of +1, it has 4 H at 1.47 Å, where B had 4 H at 1.22 Å. At a charge of 0, with one unpaired electron and 38% of the atoms' spin on one Si, it has 4 H at 1.51 to 1.56 Å, where B had 4 H at 1.22 Å, and lies 0.3 Å off the site, and one H atom has moved 0.7 Å off its site. At a charge of −1, it has 4 H at 1.54 to 1.66 Å, where B had 4 H at 1.22 Å, and lies 0.5 Å off the site, and one H atom has moved 1.0 Å off its site.", "The charge 0 is stable by only 0.11 eV, which is within this method's error, so it may not be stable at all."]}, "run_times": {"this_property": ["Our DFT code, r²SCAN DFPT permittivity and Born charges with their ground state (32 atoms, 3×3×3 k-mesh, further k-points of its own for the field's response): 10 s on 16 vCPUs (AMD EPYC).", "Our DFT code, RPA@r²SCAN dielectric matrix at one q-point with its ground state (32 atoms, 1 k-point, 1,385 empty bands, 150 eV screening cutoff): 11 s on 16 vCPUs (AMD EPYC).", "Our DFT code, DD-RSH-CAM single point (32 atoms, 16 k-points): 11 s on 16 vCPUs (AMD EPYC).", "Our DFT code, r²SCAN single point (32 atoms, 3×3×3 k-mesh): 4 s on 4 vCPUs (AMD EPYC).", "Our DFT code, HSE06 single point (32 atoms, 16 k-points): 14 s on 16 vCPUs (Intel Xeon).", "Our DFT code, r²SCAN single point with band energies (32 atoms, 4×4×4 k-mesh, bands at 4 k-points): 4 s on 4 vCPUs (AMD EPYC).", "Our DFT code, r²SCAN DFPT Γ-point phonons, permittivity and Born charges with their ground state (32 atoms, 3×3×3 k-mesh, further k-points of its own for the field's response): 15 s on 16 vCPUs (AMD EPYC).", "pydefect, finite-size charge corrections, 12 runs: 2 to 5 s each on 4 vCPUs (AMD EPYC), summing to 31 s.", "Its runs, timed or not, include those on the perfect crystal, and the semilocal search for the defect's structures."]}}